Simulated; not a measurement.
{"formula": "Ba5(BO3)3Br", "space_group": "C222_1", "property": "band gap", "method": {"name": "HSE06, without phonons or spin–orbit coupling, but for the values that name the coupling", "program": "dft"}, "notes": ["Coordinates of k are in the reciprocal axes of the conventional cell."], "structure": {"cell": {"a": 10.537, "b": 14.842, "c": 8.071}, "sites": [["Ba", "4a", 0.2417, 0, 0], ["Ba", "4b", 0, 0.3599, 0.25], ["Ba", "4b", 0, 0.6385, 0.25], ["Ba", "8c", 0.1394, 0.1314, 0.4334], ["B", "4a", 0.6236, 0, 0], ["B", "8c", 0.192, 0.2091, 0.0299], ["O", "4a", 0.4913, 0, 0], ["O", "8c", 0.1201, 0.1489, 0.1198], ["O", "8c", 0.1402, 0.2914, 0.9861], ["O", "8c", 0.1829, 0.3124, 0.4878], ["O", "8c", 0.186, 0.4995, 0.8494], ["Br", "4b", 0, 0.9433, 0.25]], "relaxed_in": "r²SCAN", "starting_structure": "a calculated one from the Materials Project"}, "values": {"band_gap_eV": 5.42, "gap_type": "indirect", "valence_top_at": "zone-boundary point k = (0, 1, 0)", "conduction_bottom_at": "Γ", "least_direct_gap_eV": 5.5, "least_direct_gap_at": "Γ", "band_gap_with_spin_orbit_eV": 5.42}, "ground_state": {"method": "r²SCAN", "program": "dft", "energy_above_hull_meV_per_atom": 0, "band_gap_eV": 4.39, "magnetic_order": "none"}, "notes_on_the_results": {"notes": ["Spin–orbit coupling doesn't change the gap in r²SCAN on this structure, and so is taken not to change HSE06's."], "on_the_method": {"known_error": "In our tests on crystals other than halides to which it gave 4 to 6 eV, HSE06 missed 14 measured band gaps by 0.4 eV on average, nearly always too narrow, and 28 edges of absorption by as much, either way."}}, "run_times": {"this_property": ["HSE06 single point with band energies (36 atoms, 8 k-points, bands at 3 k-points): 54 s on 16 vCPUs (AMD EPYC).", "r²SCAN+SOC single point with band energies (36 atoms, 3×3×3 k-mesh, with a search for the band edges over many further k-points): 3.5 min on 16 vCPUs (AMD EPYC).", "Together these used 70 vCPU-minutes.", "Of these, the runs added for a study of the band edges with spin–orbit coupling (methods run: r²SCAN+SOC) used 56 vCPU-minutes.", "A calculation may also rest on runs that weren't added for it."]}}